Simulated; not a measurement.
{"title": "HCl breaking the Si–O back bond of (*O)₂SiF₂, on amorphous SiO₂ with 4.1 OH per nm² (after 1 HF), at site 1", "sort": "cleavage of a back bond", "process": "chemical etching, by neutral molecules or atoms in a vacuum, with no ions, light or solvent", "equation": "(*O)₂SiF₂ + HCl(g) → (*O)SiClF₂ + *OH", "notation": "A star marks an atom that is bound to the rest of the solid, a dot a dangling bond, and (g) one molecule or atom in the gas.", "surface": "amorphous SiO₂ with 4.1 OH per nm². On the reacting Si atom, F took the place of OH. The surface had already been through (*O)₃SiF + HF(g) → (*O)₂SiF₂ + *OH. Each earlier step gave the lowest such product that a search found, whatever its barrier. The values are those of this slab's site 1 alone, and a glass's other sites can differ widely, even with the same formula.", "molecules": ["HCl, hydrogen chloride"], "series": [{"series": "A molecule breaks one of a surface atom's bonds (the proton's relay: none; the surface: amorphous SiO₂ with 4.1 OH per nm²; the site: 1; the bond: to *O (a back bond); the atom's end groups: F₂; the atom's bonds to the solid: 2; the earlier steps: 1 × HF)", "what_changes": "the etchant", "here": "HCl"}, {"series": "A molecule breaks one of a surface atom's bonds (the etchant: HCl; the surface: amorphous SiO₂ with 4.1 OH per nm²; the site: 1; the bond: to *O (a back bond); the atom's end groups: F₂; the atom's bonds to the solid: 2; the earlier steps: 1 × HF)", "what_changes": "the proton's relay", "here": "none"}, {"series": "A molecule breaks one of a surface atom's bonds (the etchant: HCl; the proton's relay: none; the atom's end groups: F₂; the atom's bonds to the solid: 2; the earlier steps: 1 × HF; the kind of bond: one to the solid)", "what_changes": "the surface and its site, and where an atom has unlike bonds the one that breaks", "here": "amorphous SiO₂ with 4.1 OH per nm²; site 1; (*O)₂SiF₂; bond to *O (a back bond)"}, {"series": "A molecule breaks one of a surface atom's bonds (the etchant: HCl; the proton's relay: none; the surface: amorphous SiO₂ with 4.1 OH per nm²; the site: 1; the atom's end groups at first: F; the kind of bond: one to the solid; the earlier steps' gas: HF)", "what_changes": "the number of earlier steps on that atom", "here": "1, (*O)₂SiF₂, bond to *O (a back bond)"}], "method": {"slab": "The slab was cut from a glass that the learned potential PET-MAD-S 1.6 quenched from the melt, and that r²SCAN+rVV10 relaxed to zero stress. Its lower part is held, and the cut bonds there are capped with H or OH. That potential chose which silanols to condense, and annealed the top, and r²SCAN+rVV10 then chose among several forms. For this record DFT relaxed all but the 34 held atoms of the slab's 102 (Si₂₉H₁₂O₅₉F₂), in a periodic cell of 12.05 by 12.04 Å at 91° (1.45 nm²) that is 25 Å high.", "dft": "Plane-wave PAW DFT, with a cutoff of 570 eV (around which the plane waves fade out), the Γ point alone, Gaussian smearing of 0.01 eV and a dipole correction. Each gas is one molecule in a box, at the same cutoff. Structures were converged on r²SCAN+rVV10's own forces, to 0.03 eV/Å unless a doubt says otherwise, by our optimiser, in which a learned potential only chooses the next point. Each energy is then a single point with a search for lower electronic states, magnetic ones included. The values in HSE06-D3(BJ), rev-vdW-DF2, RPBE and ωB97M-V are such single points on r²SCAN+rVV10's structures, and not those methods' own minima or saddles. RPBE has no dispersion term, so can put a state that dispersion binds, as it does a large adsorbed molecule, far too high.", "search": "Paths were searched with the potential PET-MAD (PET-MAD-S 1.6, learned from r²SCAN without spin), with D3(BJ) added. From 2 choices of reacting atoms it relaxed 225 poses with the bonds half made, tried to climb from 28 of them to saddles, and drove the bonds from 16 other starts, and found 23 paths, repeats included. 6 of the lowest paths were then tried in DFT. The record gives one that runs downhill from the gas if there is one, and otherwise the lowest, preferring those without side reactions. Each saddle has a negative curvature in DFT, and was followed down on both sides. A lower path, or another reaction altogether, may exist. Any barrier between the gas and the path's start wasn't searched for in DFT. Beside those counts, a second search from 39 new starts, with another learned potential, offered DFT two further paths. The lowest product was also sought by a second search, from new starts.", "clusters": "A value “on a cluster” is the slab's in ωB97M-V, plus the named method's less ωB97M-V's on H5ClF2O2Si2, which is cut from each structure around the reacting atoms, with H on its 4 cut bonds. A gas is its own cluster. Those runs are the DFT code's, all-electron and scalar-relativistic, with the functionals in x2c-TZVPPall with added diffuse functions, and with no counterpoise correction. CCSD(T) is on restricted Hartree–Fock orbitals, with a frozen core and frozen natural orbitals, in x2c-TZVPPall, and MP2 adds the step to x2c-QZVPPall with diffuse functions, without extrapolating. Whatever the cluster leaves out, such as most of a molecule's binding by dispersion, stays the hybrid's. As a test of the cut, the change from r²SCAN+rVV10 to ωB97M-V in the barrier differs by 0.01 eV between cluster and slab, or 1% of that value. The lowest product has a cluster of its own, around its reacting atoms and any other changed bonds, which is cut from the surface before the step too. No test of that cut is given.", "zero_point_terms": "They are harmonic, from the vibrations of 8 atoms at and around the reacting bonds, with all the others held.", "warnings": "The optimiser's points go through the program's interface for dynamics, which can warn of a trajectory's energy whenever the search jumps to an unrelated structure. A real change of electronic state at a given structure shows against its single point, and is then listed as a doubt."}, "known_errors": ["Where 17 saddles from the same search were set against experiments, mostly for small molecules on silicon and metals, r²SCAN+rVV10's energy from the gas was off by 0.38 eV on average (70% of their mean size), and too low in 16. Against seven measured activation energies of eliminations from silanes, halodisilanes and germanes in the gas, r²SCAN+rVV10 with zero-point terms was off by 0.18 eV on average (8%), and missed our mark on the changes between like reactions (0.28 eV off, or about 100% of their mean size). On those molecules ωB97M-V (7%) and CCSD(T) (5%) met our marks. The highest step of one atom's removal didn't predict the measured activation energies of eight whole etches of Si and SiO₂, and missed our mark. Three of those, all by halogens or their atoms, had a stage for which no path to a stable product was found, and the other five were off by 0.8 eV on average (about 80%).", "In a random 44 steps with a whole barrier, a harder search from another seed moved that by a mean 0.04 eV (3%), and lowered no highest saddle by over 0.05 eV, but in two it found only a barrier 0.3 or 0.5 eV (5 or 48%) higher. Of eight with a partial or stray path, it lowered one by 1.05 eV (75% of those barriers' mean). Of 11 with no barrier, it gave a saddle in one. ", "Energies are electronic ones, extrapolated to no smearing, with no zero-point, thermal or entropy terms and no spin–orbit coupling. They hold for this slab and coverage, and the slab's size wasn't varied for this case.", "A surface that earlier steps prepared may not be in its lowest form. "], "doubts": ["This is one patch of 1.5 nm² of one glass, whose sites differ from each other and from other patches'. It has strained small rings, and hollows about 5 Å deep."], "reacting_bonds": {"mechanism_searched": "The reacting Si atom gains Cl, and the O atom from which it parts gains H.", "site_and_mechanism": "directly", "bonds_to_form": ["Si74–Cl103", "O77–H104"], "bonds_to_break": ["Cl103–H104", "Si74–O77"]}, "outcome": "One saddle was found on the path.", "values": [{"quantity": "barrier", "definition": "The energy of the saddle less that of the path's start.", "eV": {"r²SCAN+rVV10": 1.33, "CCSD(T) on a cluster": 1.57, "HSE06-D3(BJ)": 1.44, "rev-vdW-DF2": 1.32, "RPBE": 1.39, "ωB97M-V": 1.45}, "agreement": "The slab's 4 methods with dispersion span 0.13 eV, or 10% of r²SCAN+rVV10's value.", "zero_point_term_to_add_eV": {"r²SCAN+rVV10": -0.02}}, {"quantity": "saddle's energy from the gas", "definition": "The energy of the saddle less that of the reactants apart. It's negative where the saddle lies below the gas's level.", "eV": {"r²SCAN+rVV10": 0.92, "CCSD(T) on a cluster": 1.2, "HSE06-D3(BJ)": 0.98, "rev-vdW-DF2": 0.93, "RPBE": 1.36, "ωB97M-V": 1.07}, "agreement": "The slab's 4 methods with dispersion agree on the sign, and span 0.15 eV, or 16% of r²SCAN+rVV10's value. RPBE, without dispersion, has the same sign as r²SCAN+rVV10.", "zero_point_term_to_add_eV": {"r²SCAN+rVV10": 0.03}}, {"quantity": "reverse barrier", "definition": "The energy of the saddle less that of the path's end.", "eV": {"r²SCAN+rVV10": 0.94, "CCSD(T) on a cluster": 1.11, "HSE06-D3(BJ)": 1.02, "rev-vdW-DF2": 0.96, "RPBE": 1.28, "ωB97M-V": 1.06}, "agreement": "The slab's 4 methods with dispersion span 0.12 eV, or 13% of r²SCAN+rVV10's value.", "zero_point_term_to_add_eV": {"r²SCAN+rVV10": -0.09}}, {"quantity": "adsorption energy", "definition": "The energy of the path's start less that of the reactants apart. It's negative where the gas binds, before it reacts. Only places near the reacting sites were searched.", "eV": {"CCSD(T) on a cluster": -0.38, "HSE06-D3(BJ)": -0.45, "rev-vdW-DF2": -0.39, "RPBE": -0.03, "ωB97M-V": -0.38}, "zero_point_term_to_add_eV": {"r²SCAN+rVV10": 0.05}}, {"quantity": "reaction energy", "definition": "The energy of the path's end less that of the reactants apart. It's negative where the step releases energy. The product is the minimum in which this path ends, and may not be the lowest.", "eV": {"r²SCAN+rVV10": -0.03, "CCSD(T) on a cluster": 0.09, "HSE06-D3(BJ)": -0.03, "rev-vdW-DF2": -0.03, "RPBE": 0.08, "ωB97M-V": 0.01}, "agreement": "The slab's 4 methods with dispersion lie on both sides of zero, and span 0.04 eV.", "zero_point_term_to_add_eV": {"r²SCAN+rVV10": 0.12}}, {"quantity": "reaction energy to the lowest product found", "definition": "The same equation's energy, to the lowest product of a separate search over sites and conformers, which a learned potential proposed and DFT relaxed. No path to that product was calculated. This case's series take this value. Its route or site: directly. In it Si74 is bonded to F101, F100, O78 and Cl103; O77 is bonded to H104 and Si69; Cl103 is bonded to Si74; H104 is bonded to O77.", "eV": {"r²SCAN+rVV10": -0.13, "CCSD(T) on a cluster": 0.0, "HSE06-D3(BJ)": -0.11, "rev-vdW-DF2": -0.11, "RPBE": 0.01, "ωB97M-V": -0.08}, "agreement": "The slab's 4 methods with dispersion agree on the sign, and span 0.05 eV, or 38% of r²SCAN+rVV10's value."}], "rate_constants": {"about": "log₁₀ of rates in s⁻¹ over one saddle at one site, by harmonic transition-state theory. Each takes its method's energies, and r²SCAN+rVV10's quantum vibrations of the atoms that the zero-point terms cover, with those under 50 cm⁻¹ raised to that. The spread is that of the methods with dispersion. It isn't the whole error, since tunnelling, other paths, anharmonic motion and the other atoms' entropy are left out. None is given where a barrier is too low for the theory, or from a molecule that the method binds by under 3kT. They haven't been checked against measurements, and aren't rates of growth or etching.", "tables": [{"of": "From the gas over the saddle. It's for a free site and an ideal gas at 1 Torr, and holds while adsorbed molecules mostly desorb again. None is given where they would mostly fill the site.", "rates": [{"celsius": 25, "log10_per_second": {"r²SCAN+rVV10": -13.5, "CCSD(T) on a cluster": -18.2, "HSE06-D3(BJ)": -14.6, "rev-vdW-DF2": -13.7, "RPBE": -21.0, "ωB97M-V": -16.0}, "spread_in_decades": 4.7}, {"celsius": 250, "log10_per_second": {"r²SCAN+rVV10": -6.7, "CCSD(T) on a cluster": -9.4, "HSE06-D3(BJ)": -7.4, "rev-vdW-DF2": -6.9, "RPBE": -11.0, "ωB97M-V": -8.2}, "spread_in_decades": 2.7}, {"celsius": 600, "log10_per_second": {"r²SCAN+rVV10": -3.0, "CCSD(T) on a cluster": -4.6, "HSE06-D3(BJ)": -3.4, "rev-vdW-DF2": -3.1, "RPBE": -5.6, "ωB97M-V": -3.9}, "spread_in_decades": 1.6}]}, {"of": "From the path's start over the saddle. The molecule can desorb instead, so this doesn't rank gases by how readily they react.", "rates": [{"celsius": 25, "log10_per_second": {"r²SCAN+rVV10": -10.3, "CCSD(T) on a cluster": -14.4, "HSE06-D3(BJ)": -12.1, "rev-vdW-DF2": -10.1, "RPBE": null, "ωB97M-V": -12.3}, "spread_in_decades": 4.3}, {"celsius": 250, "log10_per_second": {"r²SCAN+rVV10": -0.9, "CCSD(T) on a cluster": -3.2, "HSE06-D3(BJ)": -1.9, "rev-vdW-DF2": -0.8, "RPBE": null, "ωB97M-V": -2.0}, "spread_in_decades": 2.4}, {"celsius": 600, "log10_per_second": {"r²SCAN+rVV10": 4.1, "CCSD(T) on a cluster": 2.8, "HSE06-D3(BJ)": 3.5, "rev-vdW-DF2": 4.2, "RPBE": null, "ωB97M-V": 3.5}, "spread_in_decades": 1.4}]}, {"of": "Backwards from the path's end over the saddle.", "rates": [{"celsius": 25, "log10_per_second": {"r²SCAN+rVV10": -2.5, "CCSD(T) on a cluster": -5.3, "HSE06-D3(BJ)": -3.7, "rev-vdW-DF2": -2.8, "RPBE": -8.2, "ωB97M-V": -4.4}, "spread_in_decades": 2.8}, {"celsius": 250, "log10_per_second": {"r²SCAN+rVV10": 3.7, "CCSD(T) on a cluster": 2.1, "HSE06-D3(BJ)": 3.0, "rev-vdW-DF2": 3.5, "RPBE": 0.4, "ωB97M-V": 2.6}, "spread_in_decades": 1.6}, {"celsius": 600, "log10_per_second": {"r²SCAN+rVV10": 6.9, "CCSD(T) on a cluster": 6.0, "HSE06-D3(BJ)": 6.5, "rev-vdW-DF2": 6.8, "RPBE": 5.0, "ωB97M-V": 6.3}, "spread_in_decades": 0.9}]}]}, "states": {"about": "All of these are r²SCAN+rVV10's, unless a key names another method. An atom's number is its place in the cell, and a bonded neighbour is any atom within about 1.3 times the sum of the covalent radii, which at a saddle can be a mere contact. Energies count from the surface before the step, with any arriving gas far away. An imaginary wavenumber is from DFT's curvature along a direction that the optimiser's model gave, so its size is a lower limit. Stiff vibrations are the harmonic ones above 1300 cm⁻¹, of the atoms around the reacting bonds alone. A slab's gap and edges are those of the whole thin slab at its k-points, surface states and underside included, so they aren't the material's own. Where a molecule has no bound empty level, its LUMO is a state of its box. The dipole is the whole cell's, and is positive where its positive end is on top.", "in_order": [{"state": "the surface before the step", "is": "a minimum", "lengths_Å": {"Si74–O77": 1.61}, "bonded_neighbours_Å": {"Si74": "F100 1.57, F101 1.58, O78 1.59, O77 1.61", "O77": "Si74 1.61, Si69 1.62"}, "bader_charges_e": {"Si74": 3.38, "O77": -1.67}, "gap_eV": {"r²SCAN+rVV10": 6.34, "HSE06-D3(BJ)": 7.43}, "band_edges_from_the_vacuum_eV": {"r²SCAN+rVV10": {"highest_filled": -8.04, "lowest_empty": -1.7}, "HSE06-D3(BJ)": {"highest_filled": -8.97, "lowest_empty": -1.54}}, "dipole_e_Å": -0.29, "angles_deg": {"Si74–O77–Si69": 133}}, {"state": "the arriving gas", "is": "a molecule of HCl", "lengths_Å": {"Cl103–H104": 1.28}, "stiff_vibrations_per_cm": [2973], "bonded_neighbours_Å": {"Cl103": "H104 1.28", "H104": "Cl103 1.28"}, "bader_charges_e": {"Cl103": -0.29, "H104": 0.29}, "homo_lumo_gap_eV": {"r²SCAN+rVV10": 7.77, "HSE06-D3(BJ)": 8.29}}, {"state": "the path's start", "is": "a minimum", "lengths_Å": {"Si74–Cl103": 4.42, "O77–H104": 3.12, "Cl103–H104": 1.31, "Si74–O77": 1.6}, "stiff_vibrations_per_cm": [2544], "bonded_neighbours_Å": {"Si74": "F100 1.57, F101 1.58, O78 1.59, O77 1.60", "O77": "Si74 1.60, Si69 1.62", "Cl103": "H104 1.31", "H104": "Cl103 1.31"}, "bader_charges_e": {"Si74": 3.38, "O77": -1.68, "H104": 0.39, "sum over the atoms from the gas": -0.03}, "gap_eV": {"r²SCAN+rVV10": 5.88, "HSE06-D3(BJ)": 6.77}, "dipole_e_Å": -0.41}, {"state": "the saddle", "is": "a saddle", "energy_eV": 0.92, "lengths_Å": {"Si74–Cl103": 2.57, "O77–H104": 1.11, "Cl103–H104": 1.69, "Si74–O77": 1.74}, "angles_deg": {"H104–Cl103–Si74": 56, "O77–Si74–Cl103": 72, "Cl103–H104–O77": 137, "Si74–O77–H104": 96}, "imaginary_wavenumber_per_cm": 318, "stiff_vibrations_per_cm": [1881], "bonded_neighbours_Å": {"Si74": "F100 1.57, F101 1.58, O78 1.64, O77 1.74, Cl103 2.57", "O77": "H104 1.11, Si69 1.70, Si74 1.74", "Cl103": "H104 1.69, Si74 2.57", "H104": "O77 1.11, Cl103 1.69"}, "bader_charges_e": {"Si74": 3.33, "O77": -1.58, "Cl103": -0.67, "H104": 0.6, "sum over the atoms from the gas": -0.06}, "gap_eV": {"r²SCAN+rVV10": 5.9, "HSE06-D3(BJ)": 6.77}, "dipole_e_Å": -0.46}, {"state": "the path's end", "is": "a minimum", "energy_eV": -0.03, "lengths_Å": {"Si74–Cl103": 2.02, "O77–H104": 0.97, "Cl103–H104": 3.63, "Si74–O77": 3.24}, "stiff_vibrations_per_cm": [3624], "bonded_neighbours_Å": {"Si74": "F100 1.56, F101 1.58, O78 1.59, Cl103 2.02", "O77": "H104 0.97, Si69 1.61", "Cl103": "Si74 2.02", "H104": "O77 0.97"}, "bader_charges_e": {"Si74": 3.31, "O77": -1.48, "Cl103": -0.77, "H104": 0.65, "sum over the atoms from the gas": -0.12}, "gap_eV": {"r²SCAN+rVV10": 6.42, "HSE06-D3(BJ)": 7.53}, "dipole_e_Å": -0.35}]}, "structures": {"about": "Positions in Å of the reacting groups and the atoms that hold them, with the vacuum along +z. The minima and saddles are r²SCAN+rVV10's. The slab is periodic in its plane, so two bonded atoms may be printed a cell apart.", "the path's start": "Si69 6.33 -1.01 14.38; Si74 8.05 0.66 16.13; O77 6.93 0.35 15.02; O78 9.52 0.30 15.63; F100 7.76 -0.12 17.45; F101 7.97 2.20 16.49; Cl103 4.24 2.51 14.86; H104 5.26 2.81 14.10", "the saddle": "Si69 6.30 -0.99 14.38; Si74 8.09 0.89 16.11; O77 6.75 0.50 15.07; O78 9.16 -0.04 15.30; F100 7.92 0.18 17.49; F101 8.89 2.25 16.15; Cl103 6.12 2.42 16.71; H104 6.06 1.26 15.49", "the path's end": "Si69 6.29 -0.83 14.39; Si74 9.11 0.48 17.13; O77 6.72 0.62 14.95; O78 9.56 0.21 15.63; F100 8.05 -0.58 17.57; F101 10.37 0.30 18.07; Cl103 8.36 2.32 17.47; H104 6.60 1.43 14.43"}, "run_times": ["r²SCAN+rVV10 relaxation, with the learned potential PET-MAD choosing the steps, 14 runs (100 to 104 atoms): 40 to 101 s each on 16 vCPUs (AMD EPYC, Intel Xeon).", "r²SCAN+rVV10 single point, with a search for lower electronic states, 17 runs (100 to 104 atoms): 43 to 96 s each on 16 vCPUs (AMD EPYC, Intel Xeon).", "search for the lowest product with the learned potential PET-MAD and D3(BJ), 2 runs (102 to 104 atoms): 647 to 817 s each on 16 vCPUs (AMD EPYC).", "r²SCAN+rVV10 relaxation of a molecule in the DFT code, with the learned potential PET-MAD choosing the steps, 2 runs (2 atoms): 11 to 14 s each on 8 vCPUs (AMD EPYC).", "r²SCAN+rVV10 single point of a molecule in the DFT code, with a search for lower electronic states, 2 runs (2 atoms): 14 to 17 s each on 8 vCPUs (AMD EPYC).", "relaxations with the learned potential PET-MAD and D3(BJ) (102 atoms): 536 s on 8 vCPUs (AMD EPYC).", "search for the step's paths with the learned potential PET-MAD and D3(BJ) (104 atoms): 4,553 s on 16 vCPUs (AMD EPYC).", "starts for a second search with the learned potential PET-MAD and D3(BJ) (104 atoms): 490 s on 8 vCPUs (AMD EPYC).", "searches for saddles and their ends with a learned potential, and not DFT (104 atoms): 66 s on one shared H100.", "single points on a second search's paths with the learned potential PET-MAD and D3(BJ) (104 atoms): 168 s on 4 vCPUs (AMD EPYC).", "r²SCAN+rVV10 search for saddles and their ends in the DFT code, with the learned potential PET-MAD choosing the steps (104 atoms): 1,374 s on 16 vCPUs (AMD EPYC).", "first guesses at the step's saddles with the learned potential PET-MAD and D3(BJ) (104 atoms): 334 s on 16 vCPUs (Intel Xeon).", "relaxations with a learned potential, and not DFT (104 atoms): 69 s on one shared H100.", "checks of the proposed structures with the learned potential PET-MAD and D3(BJ) (104 atoms): 31 s on 8 vCPUs (AMD EPYC).", "rev-vdW-DF2 single point, with a search for lower electronic states, 2 runs (102 to 104 atoms): 50 to 63 s each on 16 vCPUs (AMD EPYC, Intel Xeon).", "RPBE single point, with a search for lower electronic states, 2 runs (102 to 104 atoms): 34 to 37 s each on 16 vCPUs (AMD EPYC, Intel Xeon).", "HSE06-D3(BJ) single point, with a search for lower electronic states, 2 runs (102 to 104 atoms): 16 to 23 s each on one H200.", "ωB97M-V single point, with a search for lower electronic states, 2 runs (102 to 104 atoms): 23 to 26 s each on one H200.", "rev-vdW-DF2 single point of a molecule in the DFT code, with a search for lower electronic states (2 atoms): 11 s on 8 vCPUs (AMD EPYC).", "RPBE single point of a molecule in the DFT code, with a search for lower electronic states (2 atoms): 6 s on 8 vCPUs (AMD EPYC).", "HSE06-D3(BJ) single point of a molecule in the DFT code, with a search for lower electronic states (2 atoms): 11 s on 8 vCPUs (AMD EPYC).", "ωB97M-V single point of a molecule in the DFT code, with a search for lower electronic states (2 atoms): 27 s on 8 vCPUs (AMD EPYC).", "rev-vdW-DF2 single points on 3 structures in the DFT code, with a search for lower electronic states (104 atoms): 109 s on 16 vCPUs (AMD EPYC).", "RPBE single points on 3 structures in the DFT code, with a search for lower electronic states (104 atoms): 93 s on 16 vCPUs (Intel Xeon).", "HSE06-D3(BJ) single points on 3 structures in the DFT code, with a search for lower electronic states (104 atoms): 56 s on one H200.", "ωB97M-V single points on 3 structures in the DFT code, with a search for lower electronic states (104 atoms): 70 s on one H200.", "r²SCAN+rVV10 force constants by finite differences in the DFT code, 4 runs (102 to 104 atoms): 320 to 490 s each on 16 vCPUs (AMD EPYC).", "r²SCAN+rVV10 force constants by finite differences in the DFT code (2 atoms): 23 s on 8 vCPUs (AMD EPYC).", "single points of a molecule or a capped cluster in HSE06-D3(BJ), ωB97M-V, r²SCAN+rVV10, in a triple-zeta basis, in the DFT code, 6 runs (2 to 12 atoms): 3 to 12 s each on 8 vCPUs (AMD EPYC, AMD EPYC 9755).", "CCSD(T) of a molecule or a capped cluster in a triple-zeta basis, with MP2 in a quadruple-zeta one, in the DFT code, 5 runs (10 to 12 atoms): 31 to 43 s each on 16 vCPUs (AMD EPYC, AMD EPYC 9755, Intel Xeon).", "CCSD(T) of a molecule or a capped cluster in a triple-zeta basis, with MP2 in a quadruple-zeta one, in the DFT code (2 atoms): 3 s on 8 vCPUs (AMD EPYC)."]}